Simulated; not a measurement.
{"formula": "TbS2", "space_group": "P4/nmm", "property": "orbital make-up of the electronic states", "method": {"name": "r²SCAN, with Löwdin's projections of the states", "program": "our DFT code", "known_error": "In our tests on 61 crystals, our DFT code and VASP agreed within 0.05 eV on a centre and 1 point on a share nine times in ten, but another choice of orbitals often changes a share by 10 to 60% of itself, and typically moves a centre by 0.1 eV, or by 0.3 for an early metal's d and 0.7 for a metal's p."}, "notes": ["Our DFT code projects the states on free atoms' orbitals, made orthogonal by Löwdin's method, and our own script averages over energy, so counts and shares are approximate.", "A shell's centre is the mean energy of the middle 80% of its filled states, over all its element's atoms, and its marks are the means around their 10% and 90% points. Its count includes its share of the bonds, so a formally empty shell has one too.", "Energies are from the Fermi level, and states are counted down to −17 eV. A shell may have gaps between its marks, so its centre is a mean and needn't be a level. Weight in a distant band can pull a mark far out, and the centre too.", "Densities of states are of both spins, and are converged to about 5%, except beside narrow peaks and in dips. Those at the Fermi level are averaged over about 0.1 eV, so beside a steep edge they take in its tail.", "The rest of the states lies in shells that aren't named, such as most elements' outer s, or in no orbital, as between the atoms. Most metals' empty p shells aren't projected on, so their neighbours' counts and shares take in part of that weight.", "The d shell of Tb is wide enough to take in part of the neighbours' states, so its weight in the filled states and at the Fermi level can be too high.", "The remaining notes are on the crystal's structure and ground state.", "A real form can lie above another if it is made at high pressure or temperature. DFT can also misrank two forms, as r²SCAN puts rutile above anatase, and hcp Co above bcc.", "Tb is calculated as trivalent, with its 4f electrons held in the core, so their moment and levels are left out. Its PAW file is pslibrary's, regenerated with an added f projector that was set by agreement with VASP."], "caution": "The crystal's structure or ground state is in some doubt; see the notes after the results.", "values": {"filled_shells": {"Tb 5d": {"electrons_per_atom": 1.9, "centre_eV": null, "lower_mark_eV": null, "upper_mark_eV": -2.2}, "S 3p": {"electrons_per_atom": 4.5, "centre_eV": -3.41, "lower_mark_eV": -5.6, "upper_mark_eV": -1.5}}, "states_at_the_fermi_level_per_eV_per_atom": 0.13, "mean_states_per_eV_per_atom_in_ranges_from_the_fermi_level": {"−1.5 to 0 eV": 0.19, "−0.3 to 0 eV": 0.14, "0 to 0.3 eV": 0.14, "0 to 1.5 eV": 0.19}, "shares_at_the_fermi_level_percent": {"S 3p": 87, "Tb 5d": 6, "the rest": 6}, "states_at_the_fermi_level_per_eV_per_atom_of_its_element": {"Tb 5d": 0.026, "S 3p": 0.17}}, "structure": {"origin_choice": 2, "cell": {"a": 3.872, "c": 7.958}, "sites": [["Tb", "2c", 0.25, 0.25, 0.2734], ["S", "2a", 0.75, 0.25, 0], ["S", "2c", 0.25, 0.25, 0.6323]], "relaxed_in": "r²SCAN", "starting_structure": "a calculated one from the Materials Project"}, "ground_state": {"method": "r²SCAN", "program": "our DFT code", "energy_above_hull_meV_per_atom": 73, "magnetic_order_without_4f_moments": "none"}, "notes_on_the_results": {"notes": ["Part of Tb 5d lies far down, among the s bands, which pull its lower mark down to −12.9 eV, and can pull its centre too, which comes out at −4.77 eV, so neither is given as a value.", "Within 1.5 eV of the Fermi level the density of states, per eV and atom and averaged over about 0.1 eV, is highest (0.45) at the lower end of that range. Within 1.5 eV of the Fermi level it is lowest (0.13) at the Fermi level.", "The remaining notes are on the crystal's structure and ground state.", "The crystal lies 73 meV per atom above another structure of this formula, one from the Materials Project in space group P2_1/c."]}, "run_times": {"this_property": ["Our DFT code, r²SCAN single point with density of states (6 atoms, 405 k-points, 2,601-point k-mesh for the density of states): 20 s on 4 vCPUs (AMD EPYC)."]}}